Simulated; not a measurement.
{"formula": "LaNiO2(O2)", "space_group": "P-1", "property": "electronic permittivity and Born charges", "method": {"name": "HSE06 perturbation theory, with the ions held, on the structure from r²SCAN+U (U = 2.4 eV on Ni), in its magnetic order", "program": "dft", "known_error": "In our tests of HSE06 on 15 magnetic insulators, beside four in which it gave no value or didn't finish, the electronic permittivity was typically 6% from the measured one, and no crystal's mean error was much over 10%, except in two compounds of Eu, whose values were 20 and 51% too high."}, "notes": ["The indices and the reflectance, at normal incidence, hold well below the gap and above the vibrations, and the polarisability is by Clausius and Mossotti's relation. A single permittivity is a mean over directions, and the single index and the reflectance follow from the mean electronic permittivity. The principal indices are listed lowest first, and the birefringence is their spread.", "Tensors have x along a and y in the plane of a and b, and a Born tensor is that of the atom at its site's listed position, with a row for each direction of the field. An element's sites are numbered in the structure's order.", "The structure's stability wasn't tested in HSE06.", "The remaining notes are on the crystal's structure and ground state.", "In our tests on oxides, the gap in r²SCAN with a U missed measured ones by 0.5 eV on average, and was about as often too wide as too narrow.", "r²SCAN+U can choose the wrong magnetic order, or give one to a crystal that really has none."], "caution": "Some of these results are doubtful; see the notes after them.", "structure": {"cell": {"a": 3.977, "b": 4.021, "c": 5.732, "alpha": 72.42, "beta": 74.47, "gamma": 63.64}, "sites": [["La", "1a", 0, 0, 0], ["Ni", "1h", 0.5, 0.5, 0.5], ["O", "2i", 0.0032, 0.1676, 0.5211], ["O", "2i", 0.382, 0.3886, 0.8322]], "relaxed_in": "r²SCAN+U (U = 2.4 eV on Ni)", "starting_structure": "a calculated one from the Alexandria database"}, "values": {"electronic_permittivity": 4.86, "refractive_index": 2.2, "principal_refractive_indices": [1.91, 2.311, 2.363], "birefringence": 0.453, "reflectance_below_the_gap": 0.141, "electronic_polarisability_Å3_per_formula_unit": 10.4, "electronic_permittivity_tensor": [[4.26, -0.89, -0.12], [-0.89, 4.98, -0.11], [-0.12, -0.11, 5.33]], "born_charges_e": [{"site": "La", "mean": 4.31, "tensor": [[4.28, 0.05, 0.31], [0.07, 4.13, -0.15], [-0.06, -0.21, 4.51]]}, {"site": "Ni", "mean": 2.58, "tensor": [[2.1, -0.67, -0.15], [-1.36, 1.96, -0.36], [-0.11, -0.16, 3.69]]}, {"site": "O1", "mean": -1.09, "tensor": [[-1.3, 0.47, -0.29], [0.81, -1.16, 0.12], [-0.21, 0.09, -0.8]]}, {"site": "O2", "mean": -2.36, "tensor": [[-1.89, -0.16, 0.22], [-0.17, -1.88, 0.13], [0.29, 0.1, -3.3]]}]}, "ground_state": {"method": "r²SCAN+U", "program": "dft", "energy_above_hull_meV_per_atom": 169, "magnetic_order": "antiferromagnetic"}, "notes_on_the_results": {"notes": ["Where the gap without exact exchange is narrow or closed, as it is here, HSE06's electronic permittivity can be far off."]}, "run_times": {"this_property": ["HSE06 single point (12 atoms, 60 k-points, spin-polarised): 6.6 min on 16 vCPUs (Intel Xeon Platinum 8259CL).", "HSE06 DFPT permittivity and Born charges with their ground state (12 atoms, 60 k-points, 96-point k-mesh for the field's response in a reduced basis, 480-point k-mesh for the sum of the electric susceptibility, 12-point k-mesh for the exact exchange in that response, spin-polarised): 18 min on 32 vCPUs (AMD EPYC).", "Together these used 11 vCPU-hours."]}}